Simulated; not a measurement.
{"formula": "AgCu3F7", "space_group": "P-1", "property": "refractive index and optical absorption", "method": {"name": "r²SCAN by independent particles, moved to HSE06's gap, without excitons, local fields, phonons or spin–orbit coupling", "program": "dft", "known_error": "We have no test on magnets, and in our tests on 54 other crystals with direct gaps over 1.2 eV, it missed the refractive index measured below the gap by 3% on average."}, "notes": ["The onsets share the error of HSE06's gap. In our tests on 44 magnetic insulators of 3d metals, HSE06 missed the measured gap, mostly an edge of absorption, by 0.7 eV on average, and was usually too wide.", "The remaining notes are on the crystal's structure and ground state.", "r²SCAN can choose the wrong magnetic order, or give one to a crystal that really has none."], "caution": "Some of these results are doubtful; see the notes after them.", "values": {"refractive_index_at_long_wavelengths": 1.65, "electronic_permittivity": 2.73, "refractive_index_at_589_nm": 1.69, "refractive_index_at_589_nm_by_polarisation": {"at 27° from b": 1.62, "at 18° from c": 1.68, "at 41° from a": 1.78}, "birefringence_at_long_wavelengths": 0.135, "birefringence_at_589_nm": 0.16, "abbe_number": 18, "onset_of_direct_absorption_at_1_per_μm_eV": 3.47, "onset_above_band_gap_eV": 0.08, "onset_of_direct_absorption_at_10_per_μm_eV": 3.54, "direct_absorption_at_589_nm_per_μm": 0, "efficiency_of_an_ideal_solar_cell_0.5_μm_thick_by_direct_absorption_percent": 1.4}, "structure": {"cell": {"a": 5.299, "b": 5.318, "c": 5.569, "alpha": 70.73, "beta": 70.38, "gamma": 82.45}, "sites": [["Ag", "1a", 0, 0, 0], ["Cu", "1e", 0.5, 0.5, 0], ["Cu", "2i", 0.3178, 0.7686, 0.4543], ["F", "1b", 0, 0, 0.5], ["F", "2i", 0.1999, 0.6168, 0.2454], ["F", "2i", 0.3347, 0.3375, 0.7391], ["F", "2i", 0.4353, 0.816, 0.7308]], "relaxed_in": "r²SCAN", "starting_structure": "a calculated one from the Alexandria database"}, "ground_state": {"method": "r²SCAN", "program": "dft", "energy_above_hull_meV_per_atom": 77, "magnetic_order": "antiferromagnetic"}, "notes_on_the_results": {"notes": ["Every transition is moved up by 2.43 eV, which makes the least direct gap 3.47 eV, as in HSE06. The band gap in HSE06 is 3.39 eV, and without phonons nothing is absorbed between the two.", "The transition across r²SCAN's least direct gap is weak: its Kane energy 2|p|²/m is 0.02 eV, as a mean over polarisations. No transition at that point up to 3.0 eV higher has a mean Kane energy of 1 eV. But absorption is strong just above that gap, so the transition across the least direct gap doesn't describe the edge.", "Some polarisation reaches 1 per μm at 3.47 eV, and at 3.61 eV all of them do, a spread of 0.14 eV. The first polarisation lies at 47° from a and the last at 31° from c, 84° apart.", "Up to 10 eV, the mean ε₂, smoothed by 0.1 eV, has 6 peaks, of which the lowest in energy and the most prominent are 1.0 at 3.6 eV, 1.2 at 4.1 eV, 1.1 at 5.6 eV and 1.5 at 8.9 eV.", "The shift exceeds the gap that it corrects, so the strength of the absorption near the edge is uncertain. Where that absorption is strong, the index is uncertain too, even at long wavelengths. In a magnet one shift for all transitions is crude, and those within an ion's own shell, which colour many such crystals, are missing.", "The remaining notes are on the crystal's structure and ground state.", "The crystal's relaxation began in space group C2/m with 11 atoms in the primitive cell, and didn't keep that symmetry.", "Without a U, the gap in r²SCAN of a compound with moments on an open d shell can be several times too narrow."]}, "run_times": {"this_property": ["HSE06 single point with band energies (22 atoms, 24 k-points, bands at 5 k-points, spin-polarised): 70 s on 16 vCPUs (AMD EPYC).", "r²SCAN single point with independent-particle optics (22 atoms, 144 k-points, 187 bands, k·p interpolation between the k-points, spin-polarised): 1.7 min on 16 vCPUs (AMD EPYC).", "r²SCAN single point with independent-particle optics (22 atoms, 144 k-points, 1 k-point for the optics, 28 empty bands, spin-polarised): 99 s on 16 vCPUs (AMD EPYC).", "Together these used 73 vCPU-minutes."]}}